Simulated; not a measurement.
{"series": "Core levels of the products of the adsorption of fluorinating gases on amorphous Al₂O₃ with 7.2 OH per nm²", "what_changes": "the gas", "about": "These values are gathered from the members' own records, and the series may have further members that aren't given here. A pair of members is compared in the methods that have both. The methods disagree on it if two put it in opposite orders, each by more than any stated margin, and it's otherwise too close to tell if one is within that margin. Signs are counted likewise. A percentage is null where the mean size is within the margin. Agreement between methods doesn't show that they're right.", "quantities": [{"quantity": "F 1s binding energy from the clean face's vacuum level, in eV", "methods_and_checks": ["Plane-wave PAW DFT in VASP 6.6.1, as the difference of total energies with and without a core hole, corrected on a surface for the hole's periodic images. Each functional takes the same structure, which r²SCAN+rVV10 in our DFT code relaxed, mostly from a learned potential's proposal. Each element's binding energies are tied to one measured line, so the functionals' agreement on their size shows little, and it's their changes between members that test them. The runs have a frozen core, and on our test molecules r²SCAN's 2p shifts of Al, Si, P and S were on average 6 to 7% larger than all-electron PySCF's, by up to 0.6 eV, and some metals' were off by as large a share or more. A small shift whose initial- and final-state parts nearly cancel can be off by a larger one. A member with unlike atoms of an element gives the sort that its note names. Unless the quantity names an element, that atom can be of another element from one member to the next, as the one that binds comes first. Outside metals each face has its own zero, its vacuum level, so a change of binding energy between faces includes that of their potentials, and spectra wouldn't show it as it stands. Members can differ in their site and coverage, and their own records have the known errors."], "members": [{"member": "HF", "note": "1s of F, bonded to Al of the surface; its sort is unchecked against measurements", "r²SCAN": 689.92, "HSE06": 689.86, "PBEsol": 689.9}, {"member": "F2", "note": "1s of F, bonded to Al of the surface; the mean of 1 at 690.39 and 1 at 691.23 in r²SCAN; its sort is unchecked against measurements", "r²SCAN": 690.81, "HSE06": 690.75, "PBEsol": 690.76}, {"member": "SF4", "note": "1s of F, bonded to Al of the surface; its sort is unchecked against measurements", "r²SCAN": 690.02, "HSE06": 689.97, "PBEsol": 689.96}, {"member": "ClF3", "note": "1s of F, bonded to Al of the surface; its sort is unchecked against measurements", "r²SCAN": 688.96, "HSE06": 688.84, "PBEsol": 688.97}, {"member": "XeF2", "note": "1s of F, bonded to 2 Al of the surface; its sort is unchecked against measurements", "r²SCAN": 690.06, "HSE06": 689.96, "PBEsol": 689.98}], "agreement": {"margin": 0.1, "all methods": {"on_each_member's_sign": {"agree": 5, "disagree": 0}, "on_each_pair's_order": {"agree": 7, "disagree": 0, "too_close_to_tell": 3}}, "HSE06 against r²SCAN": {"on_each_member's_sign": {"agree": 5, "disagree": 0}, "on_each_pair's_order": {"agree": 7, "disagree": 0, "too_close_to_tell": 3}, "mean_difference": -0.078, "mean_absolute_difference_as_percent_of_the_mean_size": 0.0, "mean_absolute_difference_in_changes_between_members_as_percent_of_their_mean_size": 4.7}, "PBEsol against r²SCAN": {"on_each_member's_sign": {"agree": 5, "disagree": 0}, "on_each_pair's_order": {"agree": 7, "disagree": 0, "too_close_to_tell": 3}, "mean_difference": -0.04, "mean_absolute_difference_as_percent_of_the_mean_size": 0.0, "mean_absolute_difference_in_changes_between_members_as_percent_of_their_mean_size": 5.7}}}, {"quantity": "shift of the named atom's line from the free molecule's, in eV", "methods_and_checks": ["Plane-wave PAW DFT in VASP 6.6.1, as the difference of total energies with and without a core hole, corrected on a surface for the hole's periodic images. Each functional takes the same structure, which r²SCAN+rVV10 in our DFT code relaxed, mostly from a learned potential's proposal. Each element's binding energies are tied to one measured line, so the functionals' agreement on their size shows little, and it's their changes between members that test them. The runs have a frozen core, and on our test molecules r²SCAN's 2p shifts of Al, Si, P and S were on average 6 to 7% larger than all-electron PySCF's, by up to 0.6 eV, and some metals' were off by as large a share or more. A small shift whose initial- and final-state parts nearly cancel can be off by a larger one. A member with unlike atoms of an element gives the sort that its note names. Unless the quantity names an element, that atom can be of another element from one member to the next, as the one that binds comes first. Outside metals each face has its own zero, its vacuum level, so a change of binding energy between faces includes that of their potentials, and spectra wouldn't show it as it stands. Members can differ in their site and coverage, and their own records have the known errors."], "members": [{"member": "HF", "note": "1s of F, bonded to Al of the surface; counted from free HF's F bonded to H; its sort is unchecked against measurements", "r²SCAN": -4.39, "HSE06": -4.45, "PBEsol": -4.41}, {"member": "F2", "note": "1s of F, bonded to Al of the surface; the mean of 1 at -6.36 and 1 at -5.52 in r²SCAN; counted from free F2's F bonded to F; its sort is unchecked against measurements", "r²SCAN": -5.94, "HSE06": -5.98, "PBEsol": -6.08}, {"member": "SF4", "note": "2p3/2 of S in F2S, bonded to 2 F, and to O of the surface; counted from free SF4's S bonded to 4 F; its own record has a doubt; its sort is unchecked against measurements. Its energy was slow to settle, probably as electrons drifted into a level that the hole pulls down, so every functional's value may include some or all of that transfer.", "r²SCAN": -3.3, "HSE06": -3.26, "PBEsol": -3.37}, {"member": "XeF2", "note": "1s of F, bonded to 2 Al of the surface; counted from free XeF2's F bonded to Xe; its sort is unchecked against measurements", "r²SCAN": -1.28, "HSE06": -1.26, "PBEsol": -1.48}], "agreement": {"margin": 0.1, "all methods": {"on_each_member's_sign": {"agree": 4, "disagree": 0}, "on_each_pair's_order": {"agree": 6, "disagree": 0}}, "HSE06 against r²SCAN": {"on_each_member's_sign": {"agree": 4, "disagree": 0}, "on_each_pair's_order": {"agree": 6, "disagree": 0}, "mean_difference": -0.01, "mean_absolute_difference_as_percent_of_the_mean_size": 1.1, "mean_absolute_difference_in_changes_between_members_as_percent_of_their_mean_size": 2.4}, "PBEsol against r²SCAN": {"on_each_member's_sign": {"agree": 4, "disagree": 0}, "on_each_pair's_order": {"agree": 6, "disagree": 0}, "mean_difference": -0.108, "mean_absolute_difference_as_percent_of_the_mean_size": 2.9, "mean_absolute_difference_in_changes_between_members_as_percent_of_their_mean_size": 4.0}}}, {"quantity": "shift from the substrate's own line, of a surface atom that the species has changed, in eV", "methods_and_checks": ["Plane-wave PAW DFT in VASP 6.6.1, as the difference of total energies with and without a core hole, corrected on a surface for the hole's periodic images. Each functional takes the same structure, which r²SCAN+rVV10 in our DFT code relaxed, mostly from a learned potential's proposal. Each element's binding energies are tied to one measured line, so the functionals' agreement on their size shows little, and it's their changes between members that test them. The runs have a frozen core, and on our test molecules r²SCAN's 2p shifts of Al, Si, P and S were on average 6 to 7% larger than all-electron PySCF's, by up to 0.6 eV, and some metals' were off by as large a share or more. A small shift whose initial- and final-state parts nearly cancel can be off by a larger one. A member with unlike atoms of an element gives the sort that its note names. Unless the quantity names an element, that atom can be of another element from one member to the next, as the one that binds comes first. Outside metals each face has its own zero, its vacuum level, so a change of binding energy between faces includes that of their potentials, and spectra wouldn't show it as it stands. Members can differ in their site and coverage, and their own records have the known errors."], "members": [{"member": "HF", "note": "2p3/2 of surface Al bonded to 4 O, and to F of the species; its sort is unchecked against measurements", "r²SCAN": 0.79, "HSE06": 0.83, "PBEsol": 0.77}, {"member": "F2", "note": "2p3/2 of surface Al bonded to 2 O, and to 2 F of the species; its sort is unchecked against measurements", "r²SCAN": 0.9, "HSE06": 0.96, "PBEsol": 0.94}, {"member": "SF4", "note": "2p3/2 of surface Al bonded to 4 O, and to F of the species; its sort is unchecked against measurements", "r²SCAN": 0.63, "HSE06": 0.67, "PBEsol": 0.62}, {"member": "ClF3", "note": "2p3/2 of surface Al bonded to 4 O, and to F of the species; its sort is unchecked against measurements", "r²SCAN": 0.67, "HSE06": 0.71, "PBEsol": 0.65}, {"member": "XeF2", "note": "2p3/2 of surface Al bonded to 3 O, and to 2 F of the species; its sort is unchecked against measurements", "r²SCAN": 1.09, "HSE06": 1.15, "PBEsol": 1.02}], "agreement": {"margin": 0.1, "all methods": {"on_each_member's_sign": {"agree": 5, "disagree": 0}, "on_each_pair's_order": {"agree": 8, "disagree": 0, "too_close_to_tell": 2}}, "HSE06 against r²SCAN": {"on_each_member's_sign": {"agree": 5, "disagree": 0}, "on_each_pair's_order": {"agree": 9, "disagree": 0, "too_close_to_tell": 1}, "mean_difference": 0.048, "mean_absolute_difference_as_percent_of_the_mean_size": 5.9, "mean_absolute_difference_in_changes_between_members_as_percent_of_their_mean_size": 5.2}, "PBEsol against r²SCAN": {"on_each_member's_sign": {"agree": 5, "disagree": 0}, "on_each_pair's_order": {"agree": 8, "disagree": 0, "too_close_to_tell": 2}, "mean_difference": -0.016, "mean_absolute_difference_as_percent_of_the_mean_size": 3.9, "mean_absolute_difference_in_changes_between_members_as_percent_of_their_mean_size": 20.0}}}]}